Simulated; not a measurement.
{"formula": "SrCrTi(PO4)3", "space_group": "R3c", "property": "effective masses", "method": {"name": "r²SCAN+U without spin–orbit coupling or phonons, as the bare bands' conductivity masses, averaged over each edge's carriers at 300 K", "program": "The DFT code and BoltzTraP2 26.3.1"}, "notes": ["A carrier's mass is the harmonic mean over directions.", "The distance to the next band is the least at one k-point, among the states within 0.1 eV of the edge.", "The moments are held in their order, which a real crystal may have lost at 300 K. Another order, even of nearly the same energy, can halve or double a heavy mass.", "Values are capped at 50 mₑ. A heavier mass is only rough, and the interpolation's noise can make it far too light.", "These masses can depend strongly on the U, and with the same U two codes differed by a quarter in one of our tests. Real carriers in such a crystal may hop as small polarons, which are left out.", "Coordinates of k are in the reciprocal axes of the conventional cell.", "The remaining notes are on the crystal's structure and ground state.", "In our tests on oxides, the gap in r²SCAN with a U missed measured ones by 0.5 eV on average, and was about as often too wide as too narrow.", "r²SCAN+U can choose the wrong magnetic order, or give one to a crystal that really has none."], "caution": "Some of these results are doubtful; see the notes after them.", "structure": {"cell": {"a": 8.474, "c": 22.562}, "sites": [["Sr", "6a", 0, 0, 0.0002], ["Cr", "6a", 0, 0, 0.1467], ["Ti", "6a", 0, 0, 0.3496], ["P", "18b", 0.0012, 0.2869, 0.2477], ["O", "18b", 0.0343, 0.1936, 0.9076], ["O", "18b", 0.0394, 0.2102, 0.1925], ["O", "18b", 0.1632, 0.464, 0.9707], ["O", "18b", 0.164, 0.4778, 0.2561]], "relaxed_in": "r²SCAN+U (U = 1 eV on Cr and 1.4 eV on Ti)", "starting_structure": "a guess, made by putting other elements into a known structure and scaling its cell"}, "values": {"electron_mass_mₑ": 8.7, "electron_masses_by_direction_mₑ": {"in the ab plane": 9.4, "along c": 7.5}, "electron_density_of_states_mass_mₑ": 9.0, "effective_density_of_conduction_states_at_300_K_per_cm3": 6.7e+20, "conduction_bottom_at": "Γ", "distance_to_the_next_conduction_band_of_its_spin_eV": 0.0, "hole_mass_mₑ": "over 50", "hole_masses_by_direction_mₑ": {"in the ab plane": "over 50", "along c": "over 50"}, "hole_density_of_states_mass_mₑ": 27, "effective_density_of_valence_states_at_300_K_per_cm3": 3.5e+21, "valence_top_at": "near k = (0.32, 0.17, 0.89)", "distance_to_the_next_valence_band_of_its_spin_eV": 0.0}, "ground_state": {"method": "r²SCAN+U", "program": "dft", "energy_above_hull_meV_per_atom": 2, "magnetic_order": "antiferromagnetic"}, "notes_on_the_results": {"notes": ["The valence band comes within 0.02 eV of its top at a point near k = (0.33, 0.2, 0.93) too.", "Holes, whose edge lies at a point near k = (0.32, 0.17, 0.89): 57 mₑ in the ab plane and 77 along c, with a harmonic mean of 62. Their band comes within 0.02 eV of that edge at a point near k = (0.33, 0.2, 0.93). Their density-of-states mass, with all bands and valleys, is 26.8 mₑ. At the edge's own wavevector, the next band of its spin lies 0.04 eV lower. Among the states within 0.1 eV of the edge, that vertical distance falls to zero."], "on_the_method": {"known_error": "We have no test on magnets or on bands as narrow as its electrons' and holes', whose masses depend strongly on the functional and the U, and whose real carriers often hop as small polarons."}}, "run_times": {"this_property": ["r²SCAN+U single point with band energies, 6 runs (36 atoms, 108 k-points, spin-polarised): from 35 s (bands at 1 k-point) to 6.0 min (bands at 320 k-points) on 16 vCPUs (AMD EPYC), summing to 17 min.", "BoltzTraP2, band interpolation and Boltzmann transport (36 atoms, 20 bands, 219 irreducible k-points): 8 s on 4 vCPUs (AMD EPYC).", "Together these used 4.6 vCPU-hours."]}}